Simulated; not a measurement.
{"formula": "MoMnFe2", "space_group": "F-43m", "property": "orbital make-up of the electronic states", "method": {"name": "r²SCAN, with Löwdin's projections of the states", "program": "our DFT code", "known_error": "In our tests on 61 crystals, our DFT code and VASP agreed within 0.05 eV on a centre and 1 point on a share nine times in ten, but another choice of orbitals often changes a share by 10 to 60% of itself, and typically moves a centre by 0.1 eV, or by 0.3 for an early metal's d and 0.7 for a metal's p."}, "notes": ["Our DFT code projects the states on free atoms' orbitals, made orthogonal by Löwdin's method, and our own script averages over energy, so counts and shares are approximate.", "A shell's centre is the mean energy of the middle 80% of its filled states, over all its element's atoms, and its marks are the means around their 10% and 90% points. Its count includes its share of the bonds, so a formally empty shell has one too.", "Energies are from the Fermi level, and states are counted down to −12 eV, or −17 for Mo 4d. A shell may have gaps between its marks, so its centre is a mean and needn't be a level. Weight in a distant band can pull a mark far out, and the centre too.", "Densities of states are of both spins, and are converged to about 5%, except beside narrow peaks and in dips. Those at the Fermi level are averaged over about 0.1 eV, so beside a steep edge they take in its tail.", "The rest of the states lies in shells that aren't named, such as most elements' outer s, or in no orbital, as between the atoms. Most metals' empty p shells aren't projected on, so their neighbours' counts and shares take in part of that weight.", "The remaining notes are on the crystal's structure and ground state.", "r²SCAN puts the magnetic metals Cr, Fe and Co too low in energy beside many of their compounds, so one that has been made can seem unstable, most of all where that element is among its competing phases.", "r²SCAN can give a metal moments that are too large, or that the real one lacks, and can choose the wrong order."], "values": {"filled_shells": {"Mo 4d": {"electrons_per_atom": 5.4, "centre_eV": -3.06, "lower_mark_eV": -4.9, "upper_mark_eV": -0.9}, "Mn 3d": {"electrons_per_atom": 5.8, "centre_eV": -2.07, "lower_mark_eV": -4.2, "upper_mark_eV": -0.6}, "Fe 3d": {"electrons_per_atom": 6.7, "centre_eV": -2.51, "lower_mark_eV": -4.4, "upper_mark_eV": -0.8}}, "states_at_the_fermi_level_per_eV_per_atom": 0.72, "mean_states_per_eV_per_atom_in_ranges_from_the_fermi_level": {"−1.5 to 0 eV": 1.34, "−0.3 to 0 eV": 0.76, "0 to 0.3 eV": 0.65, "0 to 1.5 eV": 0.76}, "shares_at_the_fermi_level_percent": {"Fe 3d": 31, "Mo 4d": 28, "Mn 3d": 23, "the rest": 17}, "states_at_the_fermi_level_per_eV_per_atom_of_its_element": {"Mo 4d": 0.82, "Mn 3d": 0.65, "Fe 3d": 0.45}}, "structure": {"cell": {"a": 5.859}, "sites": [["Mo", "4a", 0, 0, 0], ["Mn", "4c", 0.25, 0.25, 0.25], ["Fe", "4b", 0.5, 0.5, 0.5], ["Fe", "4d", 0.75, 0.75, 0.75]], "relaxed_in": "r²SCAN", "starting_structure": "a calculated one from the Open Quantum Materials Database"}, "ground_state": {"method": "r²SCAN", "program": "our DFT code", "energy_above_hull_meV_per_atom": 156, "magnetic_order": "ferrimagnetic"}, "notes_on_the_results": {"notes": ["Within 1.5 eV of the Fermi level the density of states, per eV and atom and averaged over about 0.1 eV, is highest (2.03) at −1.15 eV. It stays above half of that from −1.48 to −0.53 eV. Within 1.5 eV of the Fermi level it is lowest (0.57) at +0.70 eV."]}, "run_times": {"this_property": ["Our DFT code, r²SCAN single point with density of states (4 atoms, 11×11×11 k-mesh, 19×19×19 k-mesh for the density of states, spin-polarised): 94 s on 4 vCPUs (Intel Xeon)."]}}